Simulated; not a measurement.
{"formula": "BaInF5", "space_group": "C2/c", "property": "electric field gradients and quadrupole couplings", "method": {"name": "r²SCAN", "program": "dft", "known_error": "In our tests on 74 crystals, 83 quadrupole couplings of various elements lay typically 10% from the measured ones, and within 25% four times in five, though small ones can be far off."}, "notes": ["The gradients are for atoms at rest. Vzz is the tensor's principal value of largest size. A coupling is the size of eQVzz/h, for the isotope's tabulated quadrupole moment Q (Stone, IAEA, INDC(NDS)-0833, 2021). A site's number counts its element's sites in the structure's order.", "Spin–orbit coupling is left out, which can move the gradients at and beside In. In our tests it moved some heavy elements' by next to nothing, and Bi's in Bi₂Se₃ by over half.", "The remaining notes are on the crystal's structure and ground state.", "The gap of a halide in r²SCAN is typically 25 to 35% too narrow, by our tests."], "caution": "Some of these results are doubtful; see the notes after them.", "structure": {"cell": {"a": 10.047, "b": 7.243, "c": 8.423, "beta": 114.93}, "sites": [["Ba", "4e", 0, 0.4564, 0.25], ["In", "4a", 0, 0, 0], ["F", "4e", 0, 0.0667, 0.25], ["F", "8f", 0.0086, 0.2856, 0.9735], ["F", "8f", 0.2218, 0.0152, 0.613]], "relaxed_in": "r²SCAN", "starting_structure": "a calculated one from the Alexandria database"}, "values": {"sites": {"Ba": {"Vzz_1e21_V_per_m2": 4.7, "asymmetry": 0.67, "isotope": "137Ba", "quadrupole_coupling_size_MHz": 26.8, "highest_NQR_line_MHz": 14.4}, "In": {"Vzz_1e21_V_per_m2": 11.6, "asymmetry": 0.85, "Vzz_axis": "along c", "isotope": "115In", "quadrupole_coupling_size_MHz": 216, "highest_NQR_line_MHz": 33.8}, "F1": {"Vzz_1e21_V_per_m2": 9.78, "asymmetry": 0.4}, "F2": {"Vzz_1e21_V_per_m2": 7.36, "asymmetry": 0.32}, "F3": {"Vzz_1e21_V_per_m2": 9.32, "asymmetry": 0.04}}}, "ground_state": {"method": "r²SCAN", "program": "dft", "energy_above_hull_meV_per_atom": 69, "magnetic_order": "none"}, "notes_on_the_results": {"notes": ["By Löwdin's projections, In's p orbital along the axis of Vzz holds 0.30 electrons, and the two across it 0.32 each on average. These counts move charge from anions to cations, so they compare only between sites with like neighbours, and to about 0.03 electron. In our tests an imbalance of under 0.2 electron followed the gradient poorly.", "Where the asymmetry is near 1, Vzz's sign and axis say little.", "The remaining notes are on the crystal's structure and ground state.", "Another structure of this formula, one from the Materials Project in space group P2_1/c, lies 48 meV per atom below the crystal."]}, "run_times": {"this_property": ["r²SCAN single point with electric field gradients (14 atoms, 144 k-points): 18 s on 4 vCPUs (AMD EPYC).", "r²SCAN single point (14 atoms, 144 k-points): 24 s on 4 vCPUs (AMD EPYC).", "Together these used 2.8 vCPU-minutes."]}}